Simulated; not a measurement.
{"title": "On SnF₄(001), Hacac hands one acac to one Sn atom, and leaves with one of the surface's halogen atoms", "sort": "barrier of a ligand exchange", "process": "A model of a step in thermal atomic layer etching. Materials and reagents are varied systematically, so this pair needn't be a known or workable etch.", "equation": "F* + Hacac → acac* + HF", "notation": "A star marks what is bound to the surface. Each gas is the one written molecule, though some would condense or form dimers, as those of Al and Ga do strongly. acac is acetylacetonate.", "surface": "SnF₄(001). The reacting atom is one of the top Sn atoms, chosen for its low coordination. It starts with 6 F as neighbours, of which 2 F are terminal. Only paths that hand the ligand to that atom were searched.", "series": [{"series": "On fluorides and fluorinated surfaces, Hacac hands one acac to a metal atom, and leaves with one of the surface's halogen atoms", "what_changes": "the surface", "here": "SnF₄(001)"}, {"series": "On SnF₄(001), a reagent hands one acac to one Sn atom, and leaves with one of the surface's halogen atoms", "what_changes": "the reagent", "here": "Hacac"}, {"series": "On SnF₄(001), HL hands one L to one Sn atom, and leaves with one of the surface's halogen atoms", "what_changes": "the ligand L", "here": "acac"}], "method": {"slab": "The slab was cut from the crystal, at r²SCAN+rVV10's lattice, as a stoichiometric and nonpolar one whose ending the learned potential PET-MAD chose. Both its sides were relaxed in r²SCAN+rVV10 before its lowest atoms were held. For this record DFT relaxed all but the 40 held atoms of the slab's 150 (Sn₃₀F₁₂₀), in a periodic cell of 12.84 by 12.84 Å at 90° (1.65 nm²) that is 30 Å high.", "dft": "Plane-wave PAW DFT, with a cutoff of 570 eV (around which the plane waves fade out), the Γ point alone, Gaussian smearing of 0.02 eV and a dipole correction. Each gas is one molecule in a box, at the same cutoff. Structures were converged on r²SCAN+rVV10's own forces, to 0.03 eV/Å unless a doubt says otherwise, by our optimiser, in which a learned potential only chooses the next point. Each energy is then a single point with a search for lower electronic states, magnetic ones included. The values in HSE06-D3(BJ), rev-vdW-DF2, RPBE and ωB97M-V are such single points on r²SCAN+rVV10's structures, and not those methods' own minima or saddles. RPBE has no dispersion term, so can put a state that dispersion binds, as it does a large adsorbed molecule, far too high.", "search": "Paths were searched with the potential PET-MAD (PET-MAD-S 1.6, learned from r²SCAN without spin), with D3(BJ) added. From 30 choices of reacting atoms it relaxed 336 poses with the bonds half made, tried to climb from 48 of them to saddles, and drove the bonds from 30 other starts, and found 26 paths, repeats included. The choices were of these sorts: H goes to a terminal F of the same Sn atom; H goes to a terminal F that isn't bonded to that Sn atom; H goes to a bridging F of the same Sn atom. 5 of the lowest paths were then tried in the DFT run that was kept. A path, or another reaction altogether, may exist. Where a path's products lie above its saddle, it was ranked mostly by their energy in the potential.", "warnings": "The optimiser's points go through the program's interface for dynamics, which can warn of a trajectory's energy whenever the search jumps to an unrelated structure. A real change of electronic state at a given structure shows against its single point, and is then listed as a doubt."}, "known_errors": ["This sort missed our check against the temperatures at which chlorosilanes begin to exchange Cl for F on fluoride powders, which tests only an order. Over 14 cases, the path's highest point over the free reagent in r²SCAN+rVV10 put 16 of 22 like pairs (73%) in the measured order, where the mark was 75% and chance gives 50%. No other reagent or sort of surface was tested. Si(CH₃)₄, which doesn't react, lay above SiCl₄ on 5 of the 5 fluorides that have both values, where the mark was 5 of 6. No single step's measured barrier was found.", "A search with twice the effort and another seed led DFT to a highest saddle or a product over 0.1 eV lower in 8 of 28 repeated cases (by up to 1.19 eV), and to another sort of outcome in 3. On bare oxides alone, it found a lower one in 4 of 7. A finer k-mesh changed 14 cases' energies by 0.003 eV on average (0.4% of their mean size), and by at most 0.01.", "Molecules and crystals passed our check of the changes between like cases, against measured or tabulated enthalpies, which include the vibrations that these energies lack. r²SCAN+rVV10's mean errors, with their shares of the enthalpies' mean size, were 0.17 eV (5%) for 19 sublimations of halides, 0.10 eV (9%) for 13 gaseous dimers and adducts, 0.31 eV (33%) for 9 gas reactions that each exchange two to four F for Cl (half of it from InF₃ alone) and 0.33 eV (35%) for 4 reactions that form gaseous acetylacetonates. In the first two groups its values mostly lie above the enthalpies. On r²SCAN+rVV10's structures the four shares were 4, 8, 50 and 52% in HSE06-D3(BJ); 11, 10, 39 and 46% in rev-vdW-DF2; 43, 42, 41 and 53% in RPBE; 4, 5, 35 and 24% in ωB97M-V.", "Energies are electronic ones, extrapolated to no smearing, with no zero-point, thermal or entropy terms and no spin–orbit coupling. They hold for this slab and coverage, and the slab's size wasn't varied for this case.", "No deeper bound state was searched for in this case."], "reacting_bonds": {"where_the_product's_search_began": "H goes to a terminal F of the same Sn atom", "bonds_to_form": ["O158–Sn13", "H151–F79"], "bonds_to_break": ["H151–O158"], "bonds_free_to_break_or_stay": ["F79–Sn13"]}, "outcome": "No path for this step was found, so the barrier is unknown. The search ended thus: “The search hadn't ended after 540 DFT calculations.” The product is the lowest that a separate search with the potential found, relaxed by DFT.", "values": [{"quantity": "barrier", "definition": "No path was found.", "eV": null}, {"quantity": "adsorption energy", "definition": "The energy of the adsorbed complex less that of the reactants apart. It's negative where the gas binds, before it reacts. Only places near the reacting sites were searched.", "eV": {"r²SCAN+rVV10": -1.55, "HSE06-D3(BJ)": -1.26, "rev-vdW-DF2": -1.53, "RPBE": -0.72, "ωB97M-V": -1.53}, "agreement": "The slab's 4 methods with dispersion agree on the sign, and span 0.29 eV, or 19% of r²SCAN+rVV10's value. RPBE, without dispersion, has the same sign as r²SCAN+rVV10."}, {"quantity": "reaction energy", "definition": "The energy of the products apart less that of the reactants apart. It's negative where the step releases energy.", "eV": {"r²SCAN+rVV10": -0.6, "HSE06-D3(BJ)": -0.53, "rev-vdW-DF2": -0.54, "RPBE": 0.18, "ωB97M-V": -0.68}, "agreement": "The slab's 4 methods with dispersion agree on the sign, and span 0.15 eV, or 25% of r²SCAN+rVV10's value. RPBE, without dispersion, has the opposite sign to r²SCAN+rVV10."}], "notes": ["DFT also converged a saddle of a proposed path, at -1.29 eV from the reactants apart, which isn't on the path that is given."], "states": {"about": "All of these are r²SCAN+rVV10's, unless a key names another method. An atom's number is its place in the cell, and a bonded neighbour is any atom within about 1.3 times the sum of the covalent radii, which at a saddle can be a mere contact. Energies count from the surface before the step, with any arriving gas far away. Stiff vibrations are the harmonic ones above 1300 cm⁻¹, of the atoms around the reacting bonds alone. A slab's gap and edges are those of the whole thin slab at its k-points, surface states and underside included, so they aren't the material's own. Where a molecule has no bound empty level, its LUMO is a state of its box. The dipole is the whole cell's, and is positive where its positive end is on top.", "in_order": [{"state": "the surface before the step", "is": "a minimum", "lengths_Å": {"F79–Sn13": 1.87}, "bonded_neighbours_Å": {"Sn13": "F79 1.87, F80 1.89, F78 2.03, F83 2.03, F117 2.03, F92 2.03", "F79": "Sn13 1.87"}, "bader_charges_e": {"Sn13": 2.87, "F79": -0.66}, "gap_eV": {"r²SCAN+rVV10": 4.47, "HSE06-D3(BJ)": 5.94}, "band_edges_from_the_vacuum_eV": {"r²SCAN+rVV10": {"highest_filled": -11.32, "lowest_empty": -6.85}, "HSE06-D3(BJ)": {"highest_filled": -12.55, "lowest_empty": -6.61}}, "dipole_e_Å": 0.0}, {"state": "the arriving gas", "is": "a molecule of C₅H₈O₂", "lengths_Å": {"H151–O158": 1.03}, "stiff_vibrations_per_cm": [1368, 1594, 2596], "bonded_neighbours_Å": {"H151": "O158 1.03", "O158": "H151 1.03, C156 1.31"}, "bader_charges_e": {"H151": 0.64, "O158": -1.2}, "homo_lumo_gap_eV": {"r²SCAN+rVV10": 4.08, "HSE06-D3(BJ)": 4.96}}, {"state": "the adsorbed complex", "is": "a minimum off the path, the lowest that was found with the gas whole, which may lie at another site", "energy_eV": -1.55, "lengths_Å": {"H151–O158": 0.98, "O152–Sn13": 2.01, "C153–Sn13": 3.1}, "stiff_vibrations_per_cm": [1438, 1464, 3415], "bonded_neighbours_Å": {"Sn13": "F80 1.89, F83 2.07, F79 2.08, F78 2.10, F92 2.11, F117 2.20, O152 2.01", "H151": "O158 0.98", "O152": "C153 1.31, Sn13 2.01", "C153": "O152 1.31, C155 1.39, C154 1.48", "O158": "H151 0.98, C156 1.30"}, "bader_charges_e": {"Sn13": 2.83, "H151": 0.65, "O152": -1.23, "C153": 0.69, "O158": -1.16, "sum over the atoms from the gas": 0.24}, "gap_eV": {"r²SCAN+rVV10": 2.6, "HSE06-D3(BJ)": 3.39}, "dipole_e_Å": 1.65, "other_bonds_since_the_reactants": "Sn4–F79 and Sn13–O152 formed"}, {"state": "the surface after the step", "is": "a minimum", "lengths_Å": {"O158–Sn13": 2.02}, "stiff_vibrations_per_cm": [1415], "bonded_neighbours_Å": {"Sn13": "F80 1.91, F117 2.11, F78 2.11, F92 2.12, F83 2.12, O158 2.02, O152 2.08", "O158": "C156 1.30, Sn13 2.02"}, "bader_charges_e": {"Sn13": 2.79, "O158": -1.2}, "gap_eV": {"r²SCAN+rVV10": 1.89, "HSE06-D3(BJ)": 2.66}, "band_edges_from_the_vacuum_eV": {"r²SCAN+rVV10": {"highest_filled": -7.31, "lowest_empty": -5.42}, "HSE06-D3(BJ)": {"highest_filled": -7.83, "lowest_empty": -5.17}}, "dipole_e_Å": 1.31, "other_bonds_since_the_reactants": "Sn13–O152 formed"}, {"state": "the leaving gas", "is": "a molecule of HF", "lengths_Å": {"H151–F79": 0.92}, "stiff_vibrations_per_cm": [4093], "bonded_neighbours_Å": {"F79": "H151 0.92", "H151": "F79 0.92"}, "bader_charges_e": {"F79": -0.72, "H151": 0.72}, "homo_lumo_gap_eV": {"r²SCAN+rVV10": 9.74, "HSE06-D3(BJ)": 10.74}}]}, "structures": {"about": "Positions in Å of the reacting groups and the atoms that hold them, with the vacuum along +z. The minima and saddles are r²SCAN+rVV10's. The slab is periodic in its plane, so two bonded atoms may be printed a cell apart.", "the surface before the step": "Sn13 6.42 0.00 15.54; F78 7.06 1.93 15.56; F79 6.42 0.00 17.41; F80 6.42 0.00 13.65; F83 8.35 -0.64 15.56; F92 5.78 -1.93 15.56; F117 4.49 0.64 15.56", "the surface after the step": "Sn13 6.37 0.09 15.82; F78 7.50 1.85 15.55; F80 6.31 0.18 13.92; F83 8.32 -0.60 15.39; F92 5.76 -1.90 15.43; F117 4.28 0.22 15.55; O152 5.64 1.52 17.15; C153 5.73 1.55 18.44; C154 5.12 2.74 19.07; C155 6.34 0.56 19.21; C156 6.88 -0.62 18.72; C157 7.48 -1.65 19.60; O158 6.91 -0.95 17.47; H159 4.05 2.76 18.82; H160 5.56 3.65 18.65; H161 5.24 2.74 20.15; H162 6.36 0.71 20.28; H163 8.52 -1.79 19.31; H164 6.97 -2.60 19.43; H165 7.42 -1.37 20.65"}, "run_times": ["search for a molecule's low forms with the learned potential OrbMol-v2, 2 runs (2 to 15 atoms): 16 to 105 s each on 8 vCPUs (AMD EPYC).", "search for the step's paths with the learned potential PET-MAD and D3(BJ), 2 runs (165 atoms): 12,056 to 13,391 s each on 16 vCPUs (AMD EPYC, Intel Xeon).", "r²SCAN+rVV10 relaxation, with the learned potential PET-MAD choosing the steps, 11 runs (150 to 165 atoms): 55 to 420 s each on 16 vCPUs (AMD EPYC, Intel Xeon).", "r²SCAN+rVV10 single point, with a search for lower electronic states, 11 runs (150 to 165 atoms): 83 to 653 s each on 16 vCPUs (AMD EPYC, Intel Xeon).", "r²SCAN+rVV10 relaxation of a molecule in the DFT code, with the learned potential PET-MAD choosing the steps, 3 runs (2 to 15 atoms): 15 to 29 s each on 8 vCPUs (AMD EPYC).", "r²SCAN+rVV10 single point of a molecule in the DFT code, with a search for lower electronic states, 5 runs (2 to 15 atoms): 14 to 48 s each on 8 vCPUs (AMD EPYC).", "r²SCAN+rVV10 search for saddles and their ends in the DFT code, with the learned potential PET-MAD choosing the steps, 2 runs (165 atoms): 15,108 to 16,678 s each on 16 vCPUs (AMD EPYC).", "search for the lowest product with the learned potential PET-MAD and D3(BJ) (165 atoms): 880 s on 16 vCPUs (AMD EPYC).", "rev-vdW-DF2 single point of a molecule in the DFT code, with a search for lower electronic states, 4 runs (2 to 15 atoms): 14 to 31 s each on 8 vCPUs (AMD EPYC).", "RPBE single point of a molecule in the DFT code, with a search for lower electronic states, 4 runs (2 to 15 atoms): 8 to 18 s each on 8 vCPUs (AMD EPYC).", "HSE06-D3(BJ) single point of a molecule in the DFT code, with a search for lower electronic states, 3 runs (2 to 15 atoms): 13 to 35 s each on 8 vCPUs (AMD EPYC).", "ωB97M-V single point of a molecule in the DFT code, with a search for lower electronic states, 3 runs (2 to 15 atoms): 36 to 111 s each on 8 vCPUs (AMD EPYC).", "rev-vdW-DF2 single point, with a search for lower electronic states, 5 runs (150 to 165 atoms): 56 to 378 s each on 16 vCPUs (AMD EPYC, Intel Xeon).", "RPBE single point, with a search for lower electronic states, 5 runs (150 to 165 atoms): 42 to 255 s each on 16 vCPUs (AMD EPYC, Intel Xeon).", "HSE06-D3(BJ) single point, with a search for lower electronic states, 2 runs (150 to 163 atoms): 19 s each on one H200.", "ωB97M-V single point, with a search for lower electronic states, 2 runs (150 to 163 atoms): 40 to 45 s each on one H200.", "HSE06-D3(BJ) single point, with a search for lower electronic states, 3 runs (163 to 165 atoms): 23 to 40 s each on one H100.", "ωB97M-V single point, with a search for lower electronic states, 2 runs (163 to 165 atoms): 52 to 60 s each on one H100.", "r²SCAN+rVV10 force constants by finite differences in the DFT code, 4 runs (150 to 165 atoms): 563 to 2,611 s each on 16 vCPUs (AMD EPYC, Intel Xeon).", "r²SCAN+rVV10 force constants by finite differences in the DFT code, 2 runs (2 to 15 atoms): 41 to 133 s each on 8 vCPUs (AMD EPYC).", "search for low forms with the learned potential PET-MAD and D3(BJ) (163 atoms): 2,101 s on 16 vCPUs (AMD EPYC).", "r²SCAN+rVV10 relaxation of a molecule in the DFT code, with the learned potential OrbMol-v2 choosing the steps, 2 runs (2 to 15 atoms): 12 to 28 s each on 16 vCPUs (AMD EPYC).", "HSE06-D3(BJ) single point of a molecule in the DFT code, with a search for lower electronic states (15 atoms): 13 s on one H200.", "ωB97M-V single point of a molecule in the DFT code, with a search for lower electronic states (15 atoms): 21 s on one H200."]}